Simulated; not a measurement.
{"material": "Ba(110) on Hf-ended SrHfO₃(010) (orthorhombic perovskite structure)", "family": "metal films on oxides and halides", "design": {"metal": "Ba(110)", "substrate": "SrHfO3(010):Hf"}, "interface": "Ba(110) on Hf-ended SrHfO₃(010) (orthorhombic perovskite structure)", "metal_structure": "bcc", "model": "A clean film on a clean face, at 0 K. It is strained to a common cell with at least six of its atoms to a layer, and never to a smaller one or a multiple of that, even where the two lattices match, so it usually meets the face at many different sites. The work of adhesion is the work to part them, or twice the metal's surface energy if that is less. The contact angle follows from it by the Young–Dupré equation.", "method": "r²SCAN+rVV10 with PAW at 450 eV, in the DFT code. The learned potential PET-MAD searched for the face's reconstruction and the film's placing, and DFT relaxed the lowest that it found, with the ceramic's lower half held and the film's outer layers rigid. There is no dipole correction. Each material's crystal and surface energy, and an insulator's band edges, were calculated once beforehand, and aren't among this design's timed runs.", "check_against_measurements": {"summary": "The work of adhesion was compared with published wetting, mostly read at second hand (Harding 1970, Ogino 1973, Li 1992, Gladkikh 2015, and others). Nearly all is of liquid drops, whose works were divided by 0.78, the median ratio of the liquids' measured tensions to the calculated surface energies. On 46 pairs, changes were 0.73 J/m² off, against 0.84 for predicting none, but changes of substrate alone were no better than predicting none, and Fe, Co and Ni on silica came out about 1 J/m² too low. So the least change is supported only for a change of metal. A single contact angle, fitted to all pairs, does better, at 0.60. Pairs that reacted in the laboratory were left out, though some are allowed here, such as Ti on MgO. The angle was not scored, and the height and the barrier are unchecked. Three pairs that were found later, on Y₂O₃ and BaTiO₃, were missed by 0.4 to 0.6 J/m², and leave those figures nearly as they are. Only 16 of the listed crystals were compared, so the rest are unchecked, as are films of Sb, Bi and compounds.", "properties": {"work of adhesion": {"bar": "missed, with an error in a change of 0.73 J/m² where at most 0.45 was allowed, and 73% of signs right where 80% were needed", "least_change_taken_as_resolved": "0.8 J/m²"}}, "failed": {"a work of adhesion's change between two substrates": "an error in a change of 0.68 J/m², against a bar of 0.45 and 0.60 for predicting no change"}}, "known_limit": "The work to part is the strained film's, while the metal's surface energy is the unstrained one. The contact angle, the cap on the work of adhesion and any interface energy therefore mix the two, and may be biased where the strain changes the film's area by over 5%, as it does in this cell. The size of that bias wasn't calculated.", "warnings": ["This face's ending names its highest atoms, or an ionic crystal's highest cation, which needn't make up its whole outer plane.", "A barrier below about 1 eV may be no barrier at all, since r²SCAN's Fermi level stops near its own conduction edge, which lies up to 0.8 eV below HSE06's."], "caution": "Some of these results are doubtful; see the notes after them.", "work_of_adhesion_J_per_m2": 0.8, "work_to_part_J_per_m2": 1.54, "work_to_part_before_sides_relax_J_per_m2": 1.81, "work_to_part_by_PET_MAD_J_per_m2": 1.16, "given_back_as_sides_relax_J_per_m2": {"film": 0.13, "ceramic": 0.14}, "contact_angle_degrees": 0, "metal_surface_energy_J_per_m2": 0.4, "ceramic_surface_energy_mean_of_both_faces_J_per_m2": 1.52, "first_layer_above_highest_ceramic_atom_angstrom": 2.01, "first_layer_to_nearest_ceramic_atom": {"Ba–Sr": {"least_angstrom": 4.28, "mean_angstrom": 4.3, "film_atoms": 6, "film_atoms_near_the_least": 6, "near_means_within_angstrom": 0.35}, "Ba–O": {"least_angstrom": 2.72, "mean_angstrom": 2.73, "film_atoms": 6, "film_atoms_near_the_least": 6, "near_means_within_angstrom": 0.35}, "Ba–Hf": {"least_angstrom": 3.62, "mean_angstrom": 3.63, "film_atoms": 6, "film_atoms_near_the_least": 6, "near_means_within_angstrom": 0.35}}, "in_the_top_angstrom_of_a_cell_of_the_bare_face": "4 O and 2 Hf", "area_angstrom2": 99.8, "film_principal_strains": [-0.0028, -0.06], "angle_as_laid_between_film_shortest_in_plane_bond_and_face_shortest_repeat_degrees": 26.7, "k_mesh": [3, 2, 1], "electron_barrier_with_HSE06_edges_eV": 0.72, "ceramic_HSE06_gap_on_its_mesh_eV": 5.88, "barrier_range_over_the_middle_atoms_eV": 0.43, "barrier_definition": "The bulk's HSE06 conduction edge, lined up on the electrostatic potential at the slab's middle atoms, less the slab's r²SCAN+rVV10 Fermi level. The range is the span of those atoms' line-ups. That span is between single sites of a thin, relaxed slab, and isn't the mean's error. In 173 test designs the innermost atoms alone moved the mean by at most about 0.25 eV.", "bulk_HSE06_and_r2SCAN_edges_seconds_on_16_CPUs": 79, "crystals": ["SrHfO₃ is indexed in Pnma, with a = 5.781 Å, b = 8.139 Å, c = 5.754 Å, as DFT relaxed it. It started from the Materials Project's entry mp-3378, which PET-MAD relaxed first."], "structure_relaxed_by_PET_MAD": {"cell_angstrom": [[5.754, 5.781, 0.0], [-11.507, 5.781, 0.0], [0.0, 0.0, 30.235]], "elements": ["Sr", "Sr", "Sr", "Sr", "Sr", "Sr", "O", "O", "O", "O", "O", "O", "O", "O", "O", "O", "O", "O", "Hf", "Hf", "Hf", "Hf", "Hf", "Hf", "O", "O", "O", "O", "O", "O", "Sr", "Sr", "Sr", "Sr", "Sr", "Sr", "O", "O", "O", "O", "O", "O", "O", "O", "O", "O", "O", "O", "Hf", "Hf", "Hf", "Hf", "Hf", "Hf", "O", "O", "O", "O", "O", "O", "Ba", "Ba", "Ba", "Ba", "Ba", "Ba", "Ba", "Ba", "Ba", "Ba", "Ba", "Ba", "Ba", "Ba", "Ba", "Ba", "Ba", "Ba", "Ba", "Ba", "Ba", "Ba", "Ba", "Ba"], "positions_angstrom": [[-5.853, 11.34, 5.641], [-0.099, 5.559, 5.641], [-5.853, 5.559, 5.641], [-2.777, 8.449, 5.642], [-8.531, 8.449, 5.642], [-2.777, 2.668, 5.642], [-0.382, 8.822, 5.5], [-6.136, 8.822, 5.5], [-0.382, 3.041, 5.5], [-2.494, 5.931, 5.5], [-8.248, 5.931, 5.5], [3.26, 5.931, 5.5], [-4.088, 9.878, 7.228], [1.665, 4.096, 7.228], [-4.088, 4.096, 7.228], [-4.542, 6.987, 7.228], [-10.296, 6.987, 7.228], [1.212, 6.987, 7.228], [-2.884, 5.756, 7.483], [-8.638, 5.756, 7.483], [2.87, 5.756, 7.483], [-5.747, 8.646, 7.483], [0.007, 2.865, 7.483], [0.007, 8.646, 7.483], [-7.004, 4.524, 7.822], [-7.004, 10.305, 7.822], [-1.251, 4.524, 7.822], [-1.626, 7.414, 7.822], [-7.38, 7.414, 7.822], [-1.626, 1.633, 7.822], [-2.833, 8.816, 9.61], [2.923, 3.033, 9.605], [-2.826, 3.037, 9.609], [-0.049, 5.926, 9.608], [-5.8, 5.925, 9.613], [-0.042, 0.139, 9.611], [-9.019, 5.7, 9.6], [2.478, 5.698, 9.603], [-3.267, 5.706, 9.602], [-5.359, 8.588, 9.6], [0.394, 2.802, 9.601], [-5.354, 2.812, 9.603], [-1.588, 7.405, 11.426], [-7.352, 7.403, 11.417], [-1.601, 1.615, 11.432], [-7.03, 4.514, 11.474], [4.478, 4.516, 11.446], [-1.277, 4.512, 11.444], [-5.717, 8.698, 11.574], [0.034, 2.912, 11.574], [-5.707, 2.923, 11.577], [-2.906, 5.816, 11.576], [-8.668, 5.814, 11.575], [2.835, 5.804, 11.575], [-4.476, 7.086, 11.965], [1.267, 1.296, 11.972], [1.279, 7.087, 11.984], [-4.146, 9.969, 11.938], [1.6, 4.184, 11.961], [-4.141, 4.196, 11.957], [-11.484, 11.498, 13.939], [-5.772, 11.463, 13.926], [-14.357, 14.444, 13.921], [-8.647, 14.392, 13.939], [-2.95, 14.348, 13.956], [-11.444, 17.305, 13.953], [-10.854, 15.018, 17.66], [-6.416, 13.719, 17.641], [-2.888, 11.483, 17.688], [-13.745, 12.128, 17.626], [-9.308, 10.84, 17.654], [-5.76, 8.597, 17.685], [-10.078, 12.935, 21.193], [-6.242, 11.008, 21.193], [-13.913, 14.862, 21.193], [-7.201, 15.825, 21.193], [-3.365, 13.898, 21.193], [-11.036, 17.752, 21.193], [-10.557, 15.344, 24.734], [-6.721, 13.417, 24.734], [-2.885, 11.49, 24.734], [-13.434, 12.453, 24.734], [-9.598, 10.526, 24.734], [-5.762, 8.599, 24.734]]}, "structure_relaxed_by_DFT": {"cell_angstrom": [[5.754, 5.781, 0.0], [-11.507, 5.781, 0.0], [0.0, 0.0, 30.235]], "elements": ["Sr", "Sr", "Sr", "Sr", "Sr", "Sr", "O", "O", "O", "O", "O", "O", "O", "O", "O", "O", "O", "O", "Hf", "Hf", "Hf", "Hf", "Hf", "Hf", "O", "O", "O", "O", "O", "O", "Sr", "Sr", "Sr", "Sr", "Sr", "Sr", "O", "O", "O", "O", "O", "O", "O", "O", "O", "O", "O", "O", "Hf", "Hf", "Hf", "Hf", "Hf", "Hf", "O", "O", "O", "O", "O", "O", "Ba", "Ba", "Ba", "Ba", "Ba", "Ba", "Ba", "Ba", "Ba", "Ba", "Ba", "Ba", "Ba", "Ba", "Ba", "Ba", "Ba", "Ba", "Ba", "Ba", "Ba", "Ba", "Ba", "Ba"], "positions_angstrom": [[-5.853, 11.34, 5.641], [-0.099, 5.559, 5.641], [-5.853, 5.559, 5.641], [-2.777, 8.449, 5.642], [-8.531, 8.449, 5.642], [-2.777, 2.668, 5.642], [-0.382, 8.822, 5.5], [-6.136, 8.822, 5.5], [-0.382, 3.041, 5.5], [-2.494, 5.931, 5.5], [-8.248, 5.931, 5.5], [3.26, 5.931, 5.5], [-4.088, 9.878, 7.228], [1.665, 4.096, 7.228], [-4.088, 4.096, 7.228], [-4.542, 6.987, 7.228], [-10.296, 6.987, 7.228], [1.212, 6.987, 7.228], [-2.884, 5.756, 7.483], [-8.638, 5.756, 7.483], [2.87, 5.756, 7.483], [-5.747, 8.646, 7.483], [0.007, 2.865, 7.483], [0.007, 8.646, 7.483], [-7.004, 4.524, 7.822], [-7.004, 10.305, 7.822], [-1.251, 4.524, 7.822], [-1.626, 7.414, 7.822], [-7.38, 7.414, 7.822], [-1.626, 1.633, 7.822], [-2.843, 8.821, 9.59], [2.913, 3.031, 9.583], [-2.836, 3.038, 9.587], [-0.048, 5.923, 9.592], [-5.796, 5.929, 9.589], [-0.041, 0.137, 9.591], [-9.035, 5.698, 9.582], [2.471, 5.693, 9.586], [-3.27, 5.696, 9.586], [-5.359, 8.595, 9.583], [0.39, 2.812, 9.587], [-5.352, 2.807, 9.585], [-1.576, 7.373, 11.38], [-7.335, 7.368, 11.353], [-1.589, 1.591, 11.378], [-7.061, 4.474, 11.375], [4.449, 4.484, 11.39], [-1.305, 4.481, 11.408], [-5.736, 8.695, 11.568], [0.022, 2.908, 11.569], [-5.726, 2.921, 11.563], [-2.907, 5.814, 11.569], [-8.66, 5.809, 11.566], [2.841, 5.8, 11.565], [-4.473, 7.085, 11.854], [1.28, 1.3, 11.865], [1.284, 7.085, 11.869], [-4.173, 9.977, 11.85], [1.581, 4.191, 11.869], [-4.168, 4.198, 11.861], [-11.467, 11.508, 13.87], [-5.719, 11.479, 13.881], [-14.414, 14.449, 13.868], [-8.672, 14.413, 13.861], [-2.955, 14.38, 13.902], [-11.444, 17.329, 13.899], [-10.834, 15.056, 17.65], [-6.431, 13.718, 17.625], [-2.885, 11.487, 17.615], [-13.725, 12.177, 17.621], [-9.313, 10.83, 17.652], [-5.766, 8.609, 17.618], [-10.078, 12.935, 21.217], [-6.242, 11.008, 21.217], [-13.914, 14.862, 21.217], [-7.201, 15.825, 21.217], [-3.366, 13.898, 21.217], [-11.037, 17.752, 21.217], [-10.558, 15.344, 24.759], [-6.722, 13.416, 24.759], [-2.886, 11.489, 24.759], [-13.434, 12.453, 24.759], [-9.599, 10.526, 24.759], [-5.763, 8.599, 24.759]]}, "work_of_adhesion_is_capped": "The calculated work to part is larger than the metal's own work of cohesion, so the work of adhesion is the latter. The work to part is the interface's, and a margin of under about 0.1 J/m² doesn't settle which would break first.", "notes_on_the_results": {"warnings": ["The first layer's atoms have moved sideways against one another by 1.1 Å in rms, so that layer has turned or rearranged under the rest of the film, and the results are for that structure. In PET-MAD this placing takes 1.16 J/m² to part, against a median of 1.16 for all 16."]}, "run_times": ["search of a film's placings with PET-MAD (84 atoms): 114 s on 16 vCPUs (AMD EPYC).", "r²SCAN+rVV10 relaxation of a slab, 5 runs (24 to 84 atoms): 19 to 192 s each on 16 vCPUs (AMD EPYC, Intel Xeon).", "r²SCAN+rVV10 levels of a slab (84 atoms): 56 s on 16 vCPUs (AMD EPYC)."]}